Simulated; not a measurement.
{"formula": "Cu14AuZn", "space_group": "Amm2", "property": "orbital make-up of the electronic states", "method": {"name": "r²SCAN, with Löwdin's projections of the states", "program": "our DFT code", "known_error": "In our tests on 61 crystals, our DFT code and VASP agreed within 0.05 eV on a centre and 1 point on a share nine times in ten, but another choice of orbitals often changes a share by 10 to 60% of itself, and typically moves a centre by 0.1 eV, or by 0.3 for an early metal's d and 0.7 for a metal's p."}, "notes": ["Our DFT code projects the states on free atoms' orbitals, made orthogonal by Löwdin's method, and our own script averages over energy, so counts and shares are approximate.", "A shell's centre is the mean energy of the middle 80% of its filled states, over all its element's atoms, and its marks are the means around their 10% and 90% points. Its count includes its share of the bonds, so a formally empty shell has one too.", "In our tests against measurement (in arXiv:1505.05245 and arXiv:2007.11150), r²SCAN put the d states of Zn and Cd 1.6 to 3.2 eV too high.", "Energies are from the Fermi level, and states are counted down to −12 eV, or −17 for Zn 3d. A shell may have gaps between its marks, so its centre is a mean and needn't be a level. Weight in a distant band can pull a mark far out, and the centre too.", "Densities of states are of both spins, and are converged to about 5%, except beside narrow peaks and in dips. Those at the Fermi level are averaged over about 0.1 eV, so beside a steep edge they take in its tail.", "These states are calculated without spin–orbit coupling, which would split Au 5d."], "caution": "Some of these results are doubtful; see the notes after them.", "structure": {"cell": {"a": 8.403, "b": 5.144, "c": 8.889}, "sites": [["Cu", "2a", 0, 0, 0], ["Cu", "2a", 0, 0, 0.4989], ["Cu", "4c", 0.2421, 0, 0.6633], ["Cu", "4c", 0.2474, 0, 0.1651], ["Cu", "4d", 0, 0.2483, 0.2486], ["Cu", "4e", 0.5, 0.2499, 0.583], ["Cu", "8f", 0.2414, 0.2469, 0.4174], ["Au", "2b", 0.5, 0, 0.8332], ["Zn", "2b", 0.5, 0, 0.3334]], "relaxed_in": "r²SCAN", "starting_structure": "a calculated one from the Alexandria database"}, "values": {"filled_shells": {"Cu 3d": {"electrons_per_atom": 9.8, "centre_eV": -2.98, "lower_mark_eV": -4.5, "upper_mark_eV": -1.8}, "Au 5d": {"electrons_per_atom": 9.7, "centre_eV": -5.58, "lower_mark_eV": -7.0, "upper_mark_eV": -2.6}, "Zn 3d": {"electrons_per_atom": 10.0, "centre_eV": -7.84, "lower_mark_eV": -8.1, "upper_mark_eV": -6.8}}, "states_at_the_fermi_level_per_eV_per_atom": 0.29, "mean_states_per_eV_per_atom_in_ranges_from_the_fermi_level": {"−1.5 to 0 eV": 0.34, "−0.3 to 0 eV": 0.26, "0 to 0.3 eV": 0.29, "0 to 1.5 eV": 0.26}, "shares_at_the_fermi_level_percent": {"Cu 3d": 29, "Au 5d": 2, "the rest": 69}, "states_at_the_fermi_level_per_eV_per_atom_of_its_element": {"Cu 3d": 0.094, "Au 5d": 0.084, "Zn 3d": 0.007}}, "ground_state": {"method": "r²SCAN", "program": "our DFT code", "energy_above_hull_meV_per_atom": 20, "magnetic_order": "none"}, "notes_on_the_results": {"notes": ["Within 1.5 eV of the Fermi level the density of states, per eV and atom and averaged over about 0.1 eV, is highest (0.53) at the lower end of that range. Within 1.5 eV of the Fermi level it is lowest (0.23) at +0.90 eV.", "The rest of the states lies in shells that aren't named, such as most elements' outer s, or in no orbital, as between the atoms. At the Fermi level it is so large that the named shells are a poor description. Most metals' empty p shells aren't projected on, so their neighbours' counts and shares take in part of that weight."]}, "run_times": {"this_property": ["Our DFT code, r²SCAN single point with density of states (16 atoms, 320 k-points, 1,800-point k-mesh for the density of states): 4.8 min on 16 vCPUs (Intel Xeon)."]}}